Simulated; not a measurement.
{"formula": "BaGa2Te2Se2", "space_group": "Cccm", "property": "band gap", "method": {"name": "HSE06, without phonons or spin–orbit coupling, but for the values that name the coupling", "program": "dft", "known_error": "In our tests on 150 semiconductors to which it gave 1 to 4 eV, HSE06 missed the measured gap by 0.3 eV on average, and was up to about 1 eV too narrow in ionic ones."}, "notes": ["HSE06's band edges were sought on its k-mesh, at points where the ground state's bands lie at or near their edges, and where its own levels pointed to a narrower gap. So a place that symmetry doesn't fix is usually taken from those bands, and is only rough.", "The change that spin–orbit coupling makes to the gap is from HSE06 made self-consistent with it.", "In our tests on 16 gaps under 4 eV, HSE06 with the coupling was 0.2 eV narrower than measured on average, and it can be 1 eV narrower in an ionic crystal.", "Coordinates of k are in the reciprocal axes of the conventional cell."], "values": {"band_gap_eV": 1.84, "gap_type": "indirect", "valence_top_at": "near k = (0, 0.33, 0)", "conduction_bottom_at": "zone-boundary point k = (0, 1, 0)", "least_direct_gap_eV": 1.92, "least_direct_gap_at": "zone-boundary point k = (0, 1, 0)", "band_gap_with_spin_orbit_eV": 1.69, "least_direct_gap_with_spin_orbit_eV": 1.86}, "structure": {"cell": {"a": 6.545, "b": 11.786, "c": 11.665}, "sites": [["Ba", "4a", 0, 0, 0.25], ["Ga", "8l", 0.0122, 0.2593, 0], ["Te", "8k", 0.25, 0.25, 0.3297], ["Se", "8l", 0.2338, 0.0916, 0]], "relaxed_in": "r²SCAN+rVV10", "starting_structure": "a calculated one, made by putting other elements into a structure from the Materials Project or the Crystallography Open Database and relaxing it with the learned potential PET-OMat"}, "ground_state": {"method": "r²SCAN+rVV10", "program": "dft", "energy_above_hull_meV_per_atom": 19, "band_gap_eV": 1.32, "band_gap_with_spin_orbit_eV": 1.2, "magnetic_order": "none"}, "run_times": {"this_property": ["HSE06 single point with band energies (14 atoms, 32 k-points, bands at 2 k-points): 26 s on 16 vCPUs (AMD EPYC).", "HSE06 single point with band energies (14 atoms, 12 k-points, bands at 1 k-point): 14 s on 16 vCPUs (AMD EPYC).", "HSE06+SOC single point with band energies (14 atoms, 12 k-points, bands at 1 k-point): 43 s on 32 vCPUs (AMD EPYC).", "Together these used 34 vCPU-minutes."]}}